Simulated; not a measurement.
{"formula": "Y2CoMnO6", "space_group": "P2_1/c", "property": "lattice thermal conductivity", "of": {"temperature_K": 300}, "method": {"name": "the phonons' Boltzmann equation with three-phonon, four-phonon and isotope scattering but none by spins, and wave-like tunnelling between branches, on forces from r²SCAN+U", "program": "The DFT code, phono3py 4.13 and FourPhonon 1.3, with our own scripts for the force constants", "known_error": "In our test of r²SCAN near 300 K on 44 crystals that are bonded in three dimensions, it lay typically 13% above single crystals' measured values and 50% above polycrystals', and one in ten was off by a factor of 2. None of those was a metal or a magnet, or held hydrogen."}, "notes": ["The crystal is taken as perfectly ordered, and any mixing of its elements on one kind of site, as in a solid solution, would usually lower the conductivity, and greatly if their masses differ widely.", "The conductivity is a mean over directions, for the perfect lattice as it is at 0 K, whether or not that survives to this temperature.", "The force constants were fitted to the forces in 70 randomly displaced supercells, with Born charges found by perturbation theory with PBEsol+U, on the crystal as relaxed in that, with a U of 3.32 eV on Co and 3.9 eV on Mn.", "The forces are those of the ferromagnetic state that was calculated, at 0 K. Heat that the spins carry is left out, and so is their scattering of phonons. That scattering would lower the lattice's part, above all where the spins are disordered. In our test at 300 K, MnF₂, MnO and MnTe, and NiO and Fe₂O₃ with a U, came out at 0.7 to 1.4 times their measured conductivities, but Cr₂O₃ at 3.4 times.", "The strongest bonds set the cubic forces' share, which says little of a loosely held atom.", "The carriers' medians are weighted by the heat that each mode carries, and that of the free path needn't be the product of the other two. These medians follow whichever modes still carry the heat, so more scattering can raise them.", "Branches are counted from the lowest at each wavevector.", "The phonons' mesh has 315 wavevectors, and a listed mode's share of the heat is that of all its equivalent wavevectors together. The modes nearest Γ also stand for the longer waves that the mesh misses, so their shares, and those of the lowest frequencies, depend on the mesh.", "Tunnelling between branches is in the conductivity, and is left out of the shares of the heat and of the medians.", "The grains' walls are taken to scatter every phonon. The values by axis within one grain have the bulk crystal's tunnelling.", "The heat capacity and the diffusivity too are the vibrations' alone.", "Wavevectors q are in the reciprocal axes of the conventional cell.", "The remaining notes are on the crystal's structure and ground state.", "In our tests on oxides, the gap in r²SCAN with a U missed measured ones by 0.5 eV on average, and was about as often too wide as too narrow.", "r²SCAN+U can choose the wrong magnetic order, or give one to a crystal that really has none."], "values": {"conductivity_W_per_m_K": 6.7, "conductivity_by_axis_W_per_m_K": {"a": 6.4, "b": 6.5, "c": 6.6}, "principal_conductivities_W_per_m_K": [6.3, 6.5, 7.3], "isotopically_pure_conductivity_W_per_m_K": 6.7, "conductivity_in_100_nm_grains_W_per_m_K": 4.4, "conductivity_by_axis_within_one_100_nm_grain_W_per_m_K": {"a": 4.2, "b": 4.3, "c": 4.4}, "frequency_below_which_heat_is_carried_in_100_nm_grains_cm-1": {"50%": 89, "90%": 261}, "percent_of_heat_by_the_lowest_three_branches_in_100_nm_grains": 65, "lattice_thermal_diffusivity_mm2_per_s": 2.3, "isochoric_heat_capacity_MJ_per_m3_K": 2.94, "heat_carriers": {"median_free_path_nm": 47, "median_speed_km_per_s": 3.5, "median_lifetime_ps": 10, "percent_of_heat_capacity_that_carries_half_the_heat": 0.49}, "frequency_below_which_heat_is_carried_cm-1": {"50%": 69, "90%": 210}, "percent_of_heat_by_frequency_cm-1": {"0 to 50": 24, "50 to 100": 49, "100 to 150": 10, "150 to 200": 5, "200 to 250": 4, "250 to 300": 2, "over 300": 5}, "percent_of_heat_by_branch": {"1": 24, "2": 25, "3": 28, "4": 4, "5": 1, "6": 1, "7 to 60": 18}, "modes_that_carry_the_most_heat": [{"branch": 3, "at": "q = (1/9, 0, 0)", "equivalent_wavevectors": 2, "frequency_cm-1": 60, "speed_km_per_s": 6.8, "lifetime_ps": 30, "percent_of_heat": 4.8}, {"branch": 3, "at": "q = (1/9, 0, −1/5)", "equivalent_wavevectors": 2, "frequency_cm-1": 56, "speed_km_per_s": 6.7, "lifetime_ps": 27, "percent_of_heat": 3.9}, {"branch": 3, "at": "q = (0, 1/7, 0)", "equivalent_wavevectors": 2, "frequency_cm-1": 60, "speed_km_per_s": 6.8, "lifetime_ps": 22, "percent_of_heat": 3.8}, {"branch": 3, "at": "q = (0, 1/7, 1/5)", "equivalent_wavevectors": 4, "frequency_cm-1": 90, "speed_km_per_s": 6.7, "lifetime_ps": 11, "percent_of_heat": 3.0}, {"branch": 2, "at": "q = (0, 1/7, 0)", "equivalent_wavevectors": 2, "frequency_cm-1": 37, "speed_km_per_s": 4.3, "lifetime_ps": 37, "percent_of_heat": 2.6}, {"branch": 3, "at": "q = (1/9, 1/7, 0)", "equivalent_wavevectors": 4, "frequency_cm-1": 85, "speed_km_per_s": 6.5, "lifetime_ps": 10, "percent_of_heat": 2.6}, {"branch": 3, "at": "q = (0, 0, 1/5)", "equivalent_wavevectors": 2, "frequency_cm-1": 62, "speed_km_per_s": 6.7, "lifetime_ps": 16, "percent_of_heat": 2.4}, {"branch": 2, "at": "q = (0, 0, 1/5)", "equivalent_wavevectors": 2, "frequency_cm-1": 40, "speed_km_per_s": 4.4, "lifetime_ps": 36, "percent_of_heat": 2.4}], "heat_capacity_weighted_anharmonic_linewidth_percent_of_frequency": 1.7, "cubic_forces_at_classical_thermal_displacements_percent_of_harmonic": 14, "four_phonon_percent_of_heat_carrying_phonons_scattering": 5, "tunnelling_percent_of_conductivity": 7}, "structure": {"cell": {"a": 5.243, "b": 5.578, "c": 9.137, "beta": 124.7}, "sites": [["Y", "4e", 0.2294, 0.0718, 0.749], ["Co", "2a", 0, 0, 0], ["Mn", "2d", 0.5, 0, 0.5], ["O", "4e", 0.1517, 0.186, 0.4481], ["O", "4e", 0.2616, 0.7095, 0.4417], ["O", "4e", 0.3679, 0.0377, 0.2592]], "relaxed_in": "r²SCAN+U (U = 2.3 eV on Co and 1.7 eV on Mn)", "starting_structure": "a calculated one from the Materials Project"}, "ground_state": {"method": "r²SCAN+U", "program": "dft", "energy_above_hull_meV_per_atom": 0, "magnetic_order": "ferromagnetic"}, "notes_on_the_results": {"notes": ["The direction of the lowest principal value lies 23° from a.", "The conductivity would be 5% higher without four-phonon scattering, and unchanged in the relaxation-time approximation.", "Our own correction for the longest sound waves, which phono3py's mesh samples poorly, gives 18% of the conductivity.", "Tunnelling isn't calculated again for the mean values without four-phonon scattering, with one isotope of each element and in grains, but is held at 0.47 W/(m K).", "By the fitted force constants, the lowest optical mode at Γ is 105 cm⁻¹, with 70% of its kinetic energy on Y and 17% on O; and the lowest mode of the waves that double the cell, at q = (0, 0, 1/2), is 78 cm⁻¹, moving the atoms mostly along a, with 51% of its kinetic energy on Y, 23% on O, 13% on Co and 12% on Mn.", "A separate calculation of its harmonic spectrum, by frozen waves, found no imaginary mode at its own wavevectors."]}, "run_times": {"this_property": ["Drawing of randomly displaced supercells: 2 s on 4 vCPUs (AMD EPYC).", "r²SCAN+U single point, 74 runs (spin-polarised): from 41 s (60 atoms, 12 k-points) to 22 min (100 atoms, 18 k-points) on 16 vCPUs (AMD EPYC), summing to 2.7 h.", "PBEsol+U single point, 4 runs (20 atoms, spin-polarised): from 11 s (24 k-points, light settings) to 24 s (48 k-points) on 4 vCPUs (AMD EPYC), summing to 64 s.", "PBEsol+U single point (20 atoms, 200 k-points, spin-polarised): 19 s on 16 vCPUs (AMD EPYC).", "PBEsol+U search for the lowest filling of the orbitals, 2 runs (20 atoms, 12 k-points, spin-polarised, light settings): 15 to 93 s each on 4 vCPUs (AMD EPYC).", "PBEsol+U relaxation (20 atoms, 48 k-points, spin-polarised, 6 steps): 16 s on 16 vCPUs (AMD EPYC).", "PBEsol+U single point with band energies, 4 runs (20 atoms, 200 k-points, spin-polarised): from 18 s (bands at 17 k-points) to 30 s (bands at 95 k-points) on 16 vCPUs (AMD EPYC), summing to 99 s.", "PBEsol+U DFPT permittivity and Born charges with their ground state (20 atoms, 96 k-points, 800-point k-mesh for the field's response in a reduced basis, spin-polarised): 5.7 min on 32 vCPUs (AMD EPYC).", "phono3py and FourPhonon, phonon Boltzmann transport with three-phonon scattering and randomly sampled four-phonon processes, after a fit of force constants to given forces (20 atoms, 315 three-phonon q-points): 5.6 min on 16 vCPUs (AMD EPYC).", "Together these used 48 vCPU-hours."]}}